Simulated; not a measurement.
{"formula": "Zr3NiPtAuZn3", "space_group": "P-6", "property": "Bader charges", "method": {"name": "r²SCAN, with Bader's analysis of the density", "program": "our DFT code", "known_error": "In our tests on over 100 crystals, our DFT code's and VASP's mean charges of an element differed by 0.01 e in the median, and by about 0.3 e at most, in perchlorates, where our DFT code's match a calculation with all the electrons."}, "notes": ["A Bader charge is not an oxidation state: in a salt it's usually smaller, and in an alloy it also counts how the atoms share the space.", "Our own script averages the atoms' charges, and gives any maximum of the density on a bond between two like atoms of a non-metal or metalloid to those atoms.", "Electrons between the atoms, as in an electride, count as an atom's unless the density has a maximum there.", "The values leave out spin–orbit coupling."], "values": {"mean_charges_e": {"Zr": 1.66, "Ni": -1.39, "Pt": -1.92, "Au": -1.32, "Zn": -0.12}, "mean_basin_volumes_Å3": {"Zr": 14.2, "Ni": 18.1, "Pt": 24.7, "Au": 22.8, "Zn": 14.9}}, "structure": {"cell": {"a": 7.137, "c": 3.463}, "sites": [["Zr", "3j", 0.0688, 0.3233, 0], ["Ni", "1b", 0, 0, 0.5], ["Pt", "1d", "1/3", "2/3", 0.5], ["Au", "1e", "2/3", "1/3", 0], ["Zn", "3k", 0.3877, 0.3244, 0.5]], "relaxed_in": "r²SCAN", "starting_structure": "a calculated one from the Open Quantum Materials Database"}, "ground_state": {"method": "r²SCAN", "program": "our DFT code", "energy_above_hull_meV_per_atom": 0, "magnetic_order": "none"}, "run_times": {"this_property": ["Our DFT code, r²SCAN single point with Bader charges (9 atoms, 686 k-points): 43 s on 4 vCPUs (AMD EPYC)."]}}